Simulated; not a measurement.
{"formula": "TlTaSi3O9", "space_group": "P-6c2", "property": "electric field gradients and quadrupole couplings", "method": {"name": "r²SCAN", "program": "dft", "known_error": "In our tests on 74 crystals, 83 quadrupole couplings of various elements lay typically 10% from the measured ones, and within 25% four times in five, though small ones can be far off."}, "notes": ["The gradients are for atoms at rest. Vzz is the tensor's principal value of largest size. A coupling is the size of eQVzz/h, for the isotope's tabulated quadrupole moment Q (Stone, IAEA, INDC(NDS)-0833, 2021). A site's number counts its element's sites in the structure's order.", "Spin–orbit coupling is left out, which can move the gradients at and beside Tl and Ta. In our tests it moved some heavy elements' by next to nothing, and Bi's in Bi₂Se₃ by over half.", "We haven't compared a gradient at Tl with measurement, so the known error doesn't cover it.", "The remaining notes are on the crystal's structure and ground state.", "In a wide-gap oxide of Ti, V, Nb, Ta, Mo or W, the gap in r²SCAN is typically 0 to 15% below the measured edge of absorption, by our tests.", "With spin–orbit coupling a gap in r²SCAN is usually too narrow, so it needn't be nearer the real one than the gap without."], "values": {"sites": {"Tl": {"Vzz_1e21_V_per_m2": 7.15, "asymmetry": 0.0}, "Ta": {"Vzz_1e21_V_per_m2": -6.17, "asymmetry": 0.0, "isotope": "181Ta", "quadrupole_coupling_size_MHz": 473, "highest_NQR_line_MHz": 101}, "Si": {"Vzz_1e21_V_per_m2": 2.07, "asymmetry": 0.11}, "O1": {"Vzz_1e21_V_per_m2": 8.2, "asymmetry": 0.29, "Vzz_axis": "at right angles to c", "isotope": "17O", "quadrupole_coupling_size_MHz": 5.07, "highest_NQR_line_MHz": 1.5}, "O2": {"Vzz_1e21_V_per_m2": 5.62, "asymmetry": 0.47, "Vzz_axis": "towards a neighbouring Si", "isotope": "17O", "quadrupole_coupling_size_MHz": 3.48, "highest_NQR_line_MHz": 1.0}}}, "structure": {"cell": {"a": 6.847, "c": 9.831}, "sites": [["Tl", "2a", 0, 0, 0], ["Ta", "2c", "1/3", "2/3", 0], ["Si", "6k", 0.4564, 0.0533, 0.25], ["O", "6k", 0.4202, 0.2718, 0.25], ["O", "12l", 0.0943, 0.4347, 0.1154]], "relaxed_in": "r²SCAN", "starting_structure": "a guess, made by putting other elements into another crystal's structure, and relaxing or resizing it with learned potentials"}, "ground_state": {"method": "r²SCAN", "program": "dft", "energy_above_hull_meV_per_atom": 0, "magnetic_order": "none"}, "notes_on_the_results": {"notes": ["By Löwdin's projections, O1's p orbital along the axis of Vzz holds 1.59 electrons, and the two across it 1.80 each on average; O2's p orbital along the axis of Vzz holds 1.61 electrons, and the two across it 1.74 each on average. These counts move charge from anions to cations, so they compare only between sites with like neighbours, and to about 0.03 electron. In our tests such counts followed large changes of a gradient, but not always those of about 10%."]}, "run_times": {"this_property": ["r²SCAN single point with electric field gradients (28 atoms, 144 k-points): 16 s on 4 vCPUs (AMD EPYC).", "r²SCAN single point (28 atoms, 144 k-points): 28 s on 4 vCPUs (AMD EPYC).", "Together these used 2.9 vCPU-minutes."]}}